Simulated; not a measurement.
{"material": "Pnma GeSe(100) on R-3c Ga₂O₃(10-11)", "family": "junctions of semiconductors and insulators", "design": {"substrate": "Ga2O3 R-3c", "film": "GeSe", "fit": 1}, "method": "One abrupt interface between two stoichiometric slabs in vacuum, at 0 K, with the film strained to the substrate. Indices are on the axes of each space group's standard setting. Each crystal was relaxed beforehand in r²SCAN+rVV10 in VASP. The learned potential PET-MAD ranked its faces and endings, and with D3 chose the arrangement, and but for magnetic metals and some other magnets set the film's thinning and inner displacements and each slab's far face, which DFT holds as they are. r²SCAN+rVV10 in our DFT code (PAW, 480 eV, dipole correction) relaxed up to 6 Å on each side of the interface, and the same atoms of each slab alone, for up to three pairs of endings. The values are those of the pair with the highest work of separation less the cost of its two cuts, which is the potential's less what the bare slabs gain in DFT. Band edges are those of the unstrained bulk crystals in HSE06, plus any spin–orbit shift from r²SCAN in VASP, lined up by the atoms' potentials in each slab's middle, and followed to the interface along any field there.", "check_against_measurements": {"summary": "The valence offsets were compared with published measurements on 103 pairs, whatever face was measured, and the conduction offsets on 40, many of them derived from measured gaps. They were 0.91 and 0.93 eV off (root mean square). Half of the valence offsets were within 0.38 eV, but 19 missed by over 1 eV, and the worst by 3.9 eV. Sorted afterwards, those with a face that is said to be made neutral by a partly filled plane, or with a warning of a field, did no better than predicting no change, and those with a gap of over 6 eV were about 1.2 eV off. The work and the dipole are unchecked. About a fifth of the library was added after this comparison: most of its magnets, ordered alloys and semimetals, every crystal of over 24 atoms, and those with Pr, Nd or a noble gas.", "properties": {"valence offset": {"bar": "missed, with a mean error in a change of 0.92 eV, against a bar of 0.35 and 1.76 for predicting no change", "least_change_taken_as_resolved": "0.95 eV"}, "conduction offset": {"bar": "missed, with a mean error in a change of 0.70 eV, against a bar of 0.35 and 1.42 for predicting no change", "least_change_taken_as_resolved": "0.95 eV"}}}, "known_limit": "Our DFT code often warns that a k-mesh, which is shifted off Γ, lacks the crystal's symmetry. For 107 bulk crystals with that warning, the HSE06 gaps were within 0.1 eV of VASP's. Its effect on the slabs is untested.", "warnings": ["Nothing tests how far the two crystals would react in time, or whether this interface could be grown. Other faces, endings or oxygen contents can give very different values."], "caution": "Some of these results are doubtful; see the notes after them.", "substrate": {"formula": "Ga2O3", "space_group": "R-3c", "lattice_lengths_A": [4.985, 4.985, 13.421], "face": "(10-11)", "cells_in_the_ending": 1, "outer_planes_before_relaxing": "O, Ga at 0.4 Å, O at 0.8 Å, Ga at 1.2 Å", "on_the_relaxed_bare_face": "each element's outermost atom lies at a depth of 0.0 Å for O and 0.7 Å for Ga", "hse06_gap_eV": 4.63, "r2scan_rvv10_gap_without_spin_orbit_coupling_eV": 3.53, "spin_orbit_coupling_included": true, "bare_ionisation_energy_eV": 9.11, "bare_electron_affinity_eV": 4.48}, "film": {"formula": "GeSe", "space_group": "Pnma", "lattice_lengths_A": [10.904, 3.785, 4.571], "face": "(100)", "cells_in_the_ending": 1, "outer_planes_before_relaxing": "GeSe, GeSe at 2.6 Å", "on_the_relaxed_bare_face": "each element's outermost atom lies at a depth of 0.0 Å for Ge and 0.2 Å for Se", "note": "The lattice lengths are the unstrained crystal's, and the bare levels the strained film's.", "hse06_gap_eV": 1.33, "r2scan_rvv10_gap_without_spin_orbit_coupling_eV": 1.04, "spin_orbit_coupling_included": true, "bare_ionisation_energy_eV": 5.0, "bare_electron_affinity_eV": 3.67}, "fit": "4 cells of GeSe(100) on 3 of Ga₂O₃(10-11), with [021] along [2-31-1], in 70.3 Å² and 215 atoms; the film is strained by +2.8% and −1.2% in the plane and −0.4% along its normal", "values": {"valence_offset_eV": 3.68, "conduction_offset_eV": 0.37, "work_of_separation_J_per_m2": 0.51, "shortest_distance_across_A": 1.95, "interface_dipole_eV": -0.44, "alignment": "staggered (type II), with the lower conduction edge in Ga₂O₃ and the higher valence edge in GeSe"}, "standard_errors": {}, "definitions": {"valence_offset_eV": "The film's valence edge less the substrate's.", "conduction_offset_eV": "The film's conduction edge less the substrate's.", "work_of_separation_J_per_m2": "The energy to part the interface into two relaxed slabs, with the film still strained.", "shortest_distance_across_A": "The shortest distance between an atom of the substrate and one of the film.", "interface_dipole_eV": "How far joining raises the film's levels against the substrate's, from where a common vacuum level puts them."}, "search": ["the learned potential PET-MAD, with D3's dispersion, relaxed 32 placings, and has a work of separation of 0.58 J/m² for this one", "Ga₂O₃ ends, before relaxing and in one cell of its face, in O, Ga at 0.4 Å, O at 0.8 Å, Ga at 1.2 Å", "GeSe ends, before relaxing and in one cell of its face, in GeSe, GeSe at 2.6 Å"], "other_endings": [], "bonding": "shortest distance across 1.95 Å (Ge–O, the film's atom first); contacts within 1.17 times their covalent radii and 0.7 Å of both atoms' shortest: Ge–O 2.8 per nm² at 1.95–2.06 Å, Se–Ga 2.8 per nm² at 2.49–2.62 Å", "structure": {"cell_A": [[-7.478, -4.7, 0.0], [7.478, -4.7, 0.0], [0.0, 0.0, 60.48]], "symbols": "O Ga O Ga O O Ga O Ga O O Ga O Ga O O Ga O Ga O O Ga O Ga O O Ga O Ga O O Ga O Ga O O Ga O Ga O O Ga O Ga O O Ga O Ga O O Ga O Ga O O Ga O Ga O O Ga O Ga O O Ga O Ga O O Ga O Ga O O Ga O Ga O O Ga O Ga O O Ga O Ga O O Ga O Ga O O Ga O Ga O O Ga O Ga O O Ga O Ga O O Ga O Ga O O Ga O Ga O O Ga O Ga O O Ga O Ga O O Ga O Ga O Ge Se Se Ge Ge Se Se Ge Ge Se Se Ge Ge Se Se Ge Ge Se Se Ge Ge Se Se Ge Ge Se Se Ge Ge Se Se Ge Ge Se Se Ge Ge Se Se Ge Ge Se Se Ge Ge Se Se Ge Ge Se Se Ge Ge Se Se Ge Ge Se Se Ge Ge Se Se Ge Ge Se Se Ge Ge Se Se Ge Ge Se Se Ge Ge Se Se Ge", "substrate_atoms": 135, "positions_from_the_learned_potential_A": [[6.02, -4.87, 7.66], [0.05, -0.77, 8.4], [3.79, -6.83, 8.51], [0.3, -3.73, 8.87], [-1.53, -3.97, 9.15], [-0.79, -1.55, 9.96], [-2.47, -2.38, 10.06], [1.09, -3.75, 10.63], [-0.0, -0.41, 11.21], [4.25, -5.82, 11.4], [-1.72, -3.38, 11.87], [0.01, -4.1, 12.23], [-1.01, -0.76, 12.75], [-2.49, -2.12, 13.12], [0.76, -2.86, 13.5], [4.23, -5.07, 13.94], [0.0, -1.12, 14.31], [-1.51, -2.46, 14.74], [0.0, -3.81, 15.18], [1.74, -4.55, 15.55], [0.76, -2.06, 15.99], [-2.49, -2.81, 16.37], [-0.98, -4.15, 16.8], [0.0, -0.8, 17.23], [-1.74, -1.54, 17.61], [1.74, -3.75, 18.05], [0.0, -4.49, 18.42], [3.47, -5.84, 18.85], [-2.49, -2.48, 19.29], [-0.76, -3.23, 19.66], [5.74, -5.44, 20.1], [0.0, -1.48, 20.47], [-3.5, -2.83, 20.86], [-0.0, -4.19, 21.33], [3.25, -4.93, 21.74], [-0.74, -2.49, 22.21], [-2.5, -3.18, 22.39], [1.04, -4.57, 22.95], [0.05, -1.24, 23.51], [4.22, -6.66, 23.67], [-1.54, -4.35, 24.44], [5.12, -4.83, 24.48], [-1.18, -1.54, 25.08], [-2.44, -2.9, 25.22], [1.08, -3.57, 25.96], [-3.95, -4.87, 7.66], [-2.44, -5.47, 8.4], [1.29, -2.14, 8.51], [5.28, -3.73, 8.87], [3.45, -3.97, 9.15], [-3.28, -6.25, 9.96], [2.52, -2.38, 10.06], [-1.4, -8.45, 10.63], [-2.5, -5.11, 11.21], [1.75, -1.12, 11.4], [3.27, -3.38, 11.87], [4.99, -4.1, 12.23], [-3.5, -5.46, 12.75], [2.49, -2.12, 13.12], [-1.74, -7.56, 13.5], [-5.74, -5.07, 13.94], [-2.49, -5.82, 14.31], [3.47, -2.46, 14.74], [4.99, -3.81, 15.18], [6.72, -4.55, 15.55], [-1.74, -6.76, 15.99], [2.49, -2.81, 16.37], [4.01, -4.15, 16.8], [-2.49, -5.49, 17.23], [-4.23, -6.24, 17.61], [-0.76, -8.45, 18.05], [4.99, -4.49, 18.42], [0.98, -1.14, 18.85], [2.49, -2.48, 19.29], [4.23, -3.23, 19.66], [-4.23, -5.44, 20.1], [-2.49, -6.17, 20.46], [1.49, -2.83, 20.89], [4.97, -4.18, 21.31], [-6.69, -4.95, 21.77], [-3.25, -7.17, 22.2], [2.48, -3.21, 22.44], [6.05, -4.59, 22.9], [-2.46, -5.93, 23.48], [1.7, -2.09, 23.76], [3.34, -4.32, 24.38], [-4.75, -4.62, 24.66], [-3.64, -6.13, 25.03], [2.65, -2.82, 25.32], [5.79, -3.65, 25.8], [1.04, -4.87, 7.66], [2.55, -5.47, 8.4], [-1.2, -6.83, 8.51], [-4.69, -3.73, 8.87], [0.96, -8.67, 9.15], [1.71, -6.25, 9.96], [0.03, -7.08, 10.06], [-3.9, -3.75, 10.63], [2.49, -5.11, 11.21], [-0.74, -5.82, 11.4], [0.78, -8.08, 11.87], [-4.98, -4.1, 12.23], [1.49, -5.46, 12.75], [0.0, -6.82, 13.12], [-4.23, -2.86, 13.5], [-0.76, -5.07, 13.94], [2.49, -5.82, 14.31], [0.98, -7.16, 14.74], [-4.99, -3.81, 15.18], [-3.25, -4.55, 15.55], [3.25, -6.76, 15.99], [0.0, -7.5, 16.37], [-5.97, -4.15, 16.8], [2.49, -5.49, 17.23], [0.76, -6.24, 17.61], [-3.25, -3.75, 18.05], [-4.99, -4.49, 18.42], [-1.51, -5.84, 18.85], [0.0, -7.18, 19.29], [1.74, -7.93, 19.66], [0.76, -5.44, 20.1], [2.49, -6.17, 20.45], [-1.0, -7.53, 20.88], [-4.99, -4.19, 21.33], [-1.72, -4.94, 21.76], [1.73, -7.19, 22.21], [-0.03, -7.9, 22.43], [-3.92, -4.5, 22.95], [2.45, -5.95, 23.5], [-0.82, -6.81, 23.75], [-6.59, -4.35, 24.5], [0.26, -4.66, 24.66], [1.28, -6.2, 25.08], [-0.0, -7.58, 25.34], [-4.02, -3.44, 25.85], [3.5, -2.35, 52.82], [-5.85, -5.33, 52.58], [3.5, -2.97, 50.36], [1.63, -4.68, 50.12], [-3.97, -5.83, 47.34], [1.64, -2.83, 47.05], [3.51, -5.18, 44.85], [1.65, -3.48, 44.56], [3.51, -2.32, 41.91], [-5.84, -5.32, 41.62], [3.51, -2.96, 39.42], [1.64, -4.66, 39.13], [-3.97, -5.83, 36.48], [1.64, -2.83, 36.19], [3.51, -5.18, 33.99], [1.65, -3.48, 33.69], [3.5, -2.26, 30.58], [-5.79, -5.16, 30.6], [3.48, -2.78, 27.95], [1.46, -4.4, 27.82], [-0.24, -2.35, 52.82], [5.37, -5.33, 52.58], [-0.24, -2.97, 50.36], [-2.11, -4.68, 50.12], [-0.23, -1.13, 47.34], [-2.1, -2.83, 47.05], [-0.23, -5.18, 44.85], [-2.09, -3.48, 44.56], [-0.22, -2.32, 41.91], [5.38, -5.32, 41.62], [-0.23, -2.96, 39.42], [-2.1, -4.66, 39.13], [-0.23, -1.13, 36.48], [-2.1, -2.83, 36.19], [-0.23, -5.18, 33.99], [-2.09, -3.48, 33.69], [-0.26, -2.08, 30.96], [5.4, -5.09, 30.77], [-0.27, -2.64, 28.49], [-2.09, -4.37, 28.22], [-0.24, -7.05, 52.82], [-2.11, -5.33, 52.58], [-0.24, -7.67, 50.36], [5.37, -4.68, 50.12], [-0.23, -5.83, 47.34], [-2.1, -7.53, 47.05], [-0.23, -0.48, 44.85], [5.38, -3.48, 44.56], [-0.22, -7.02, 41.91], [-2.1, -5.32, 41.62], [-0.23, -7.66, 39.42], [5.38, -4.66, 39.13], [-0.23, -5.83, 36.48], [-2.1, -7.53, 36.19], [-0.23, -0.48, 33.99], [5.38, -3.48, 33.69], [-0.08, -6.84, 30.78], [-2.06, -5.26, 30.59], [-0.04, -7.46, 28.07], [5.53, -4.4, 27.62], [3.5, -7.05, 52.82], [1.63, -5.33, 52.58], [-3.98, -2.97, 50.36], [-5.85, -4.68, 50.12], [3.51, -5.83, 47.34], [1.64, -7.53, 47.05], [-3.97, -5.18, 44.85], [1.65, -8.18, 44.56], [3.51, -7.02, 41.91], [1.64, -5.32, 41.62], [-3.97, -2.96, 39.42], [-5.84, -4.66, 39.13], [3.51, -5.83, 36.48], [1.64, -7.53, 36.19], [-3.97, -5.18, 33.99], [1.65, -8.18, 33.69], [3.58, -6.77, 31.1], [1.68, -5.15, 30.77], [-3.9, -2.68, 28.62], [-5.6, -4.47, 28.15]], "relaxed_positions_A": [[6.02, -4.87, 7.66], [0.05, -0.77, 8.4], [3.79, -6.83, 8.51], [0.3, -3.73, 8.87], [-1.53, -3.97, 9.15], [-0.79, -1.55, 9.96], [-2.47, -2.38, 10.06], [1.09, -3.75, 10.63], [-0.0, -0.41, 11.21], [4.25, -5.82, 11.4], [-1.72, -3.38, 11.87], [0.01, -4.1, 12.23], [-1.01, -0.76, 12.75], [-2.49, -2.12, 13.12], [0.76, -2.86, 13.5], [4.23, -5.07, 13.94], [0.0, -1.12, 14.31], [-1.51, -2.46, 14.74], [0.0, -3.81, 15.18], [1.74, -4.55, 15.55], [0.76, -2.06, 15.99], [-2.49, -2.81, 16.37], [-0.98, -4.15, 16.8], [0.0, -0.8, 17.23], [-1.74, -1.54, 17.61], [1.74, -3.75, 18.05], [0.0, -4.49, 18.42], [3.47, -5.84, 18.85], [-2.49, -2.48, 19.29], [-0.76, -3.23, 19.66], [5.74, -5.44, 20.1], [0.01, -1.48, 20.5], [-3.5, -2.83, 20.86], [-0.0, -4.19, 21.34], [3.25, -4.93, 21.71], [-0.75, -2.48, 22.2], [-2.51, -3.19, 22.41], [1.02, -4.55, 22.93], [0.03, -1.27, 23.54], [4.21, -6.65, 23.67], [-1.56, -4.32, 24.38], [5.07, -4.87, 24.43], [-1.2, -1.57, 25.06], [-2.46, -2.92, 25.25], [1.04, -3.59, 25.93], [-3.95, -4.87, 7.66], [-2.44, -5.47, 8.4], [1.29, -2.14, 8.51], [5.28, -3.73, 8.87], [3.45, -3.97, 9.15], [-3.28, -6.25, 9.96], [2.52, -2.38, 10.06], [-1.4, -8.45, 10.63], [-2.5, -5.11, 11.21], [1.75, -1.12, 11.4], [3.27, -3.38, 11.87], [4.99, -4.1, 12.23], [-3.5, -5.46, 12.75], [2.49, -2.12, 13.12], [-1.74, -7.56, 13.5], [-5.74, -5.07, 13.94], [-2.49, -5.82, 14.31], [3.47, -2.46, 14.74], [4.99, -3.81, 15.18], [6.72, -4.55, 15.55], [-1.74, -6.76, 15.99], [2.49, -2.81, 16.37], [4.01, -4.15, 16.8], [-2.49, -5.49, 17.23], [-4.23, -6.24, 17.61], [-0.76, -8.45, 18.05], [4.99, -4.49, 18.42], [0.98, -1.14, 18.85], [2.49, -2.48, 19.29], [4.23, -3.23, 19.66], [-4.23, -5.44, 20.1], [-2.49, -6.18, 20.49], [1.5, -2.83, 20.89], [4.96, -4.18, 21.31], [-6.69, -4.94, 21.76], [-3.25, -7.16, 22.18], [2.48, -3.22, 22.49], [6.04, -4.6, 22.87], [-2.47, -5.95, 23.5], [1.7, -2.06, 23.79], [3.29, -4.27, 24.29], [-4.79, -4.66, 24.62], [-3.64, -6.12, 25.01], [2.67, -2.83, 25.39], [5.69, -3.69, 25.7], [1.04, -4.87, 7.66], [2.55, -5.47, 8.4], [-1.2, -6.83, 8.51], [-4.69, -3.73, 8.87], [0.96, -8.67, 9.15], [1.71, -6.25, 9.96], [0.03, -7.08, 10.06], [-3.9, -3.75, 10.63], [2.49, -5.11, 11.21], [-0.74, -5.82, 11.4], [0.78, -8.08, 11.87], [-4.98, -4.1, 12.23], [1.49, -5.46, 12.75], [0.0, -6.82, 13.12], [-4.23, -2.86, 13.5], [-0.76, -5.07, 13.94], [2.49, -5.82, 14.31], [0.98, -7.16, 14.74], [-4.99, -3.81, 15.18], [-3.25, -4.55, 15.55], [3.25, -6.76, 15.99], [0.0, -7.5, 16.37], [-5.97, -4.15, 16.8], [2.49, -5.49, 17.23], [0.76, -6.24, 17.61], [-3.25, -3.75, 18.05], [-4.99, -4.49, 18.42], [-1.51, -5.84, 18.85], [0.0, -7.18, 19.29], [1.74, -7.93, 19.66], [0.76, -5.44, 20.1], [2.49, -6.17, 20.48], [-0.99, -7.53, 20.88], [-5.0, -4.19, 21.34], [-1.72, -4.93, 21.74], [1.72, -7.18, 22.19], [-0.03, -7.92, 22.47], [-3.93, -4.49, 22.93], [2.43, -5.97, 23.51], [-0.82, -6.81, 23.76], [-6.64, -4.31, 24.42], [0.24, -4.68, 24.65], [1.28, -6.21, 25.03], [-0.03, -7.6, 25.4], [-4.08, -3.45, 25.79], [3.52, -2.21, 52.64], [-5.83, -5.2, 52.4], [3.52, -2.83, 50.18], [1.65, -4.55, 49.94], [-3.95, -5.69, 47.16], [1.66, -2.7, 46.87], [3.53, -5.05, 44.67], [1.66, -3.35, 44.38], [3.53, -2.18, 41.73], [-5.82, -5.18, 41.44], [3.53, -2.83, 39.25], [1.66, -4.53, 38.95], [-3.95, -5.69, 36.3], [1.66, -2.7, 36.01], [3.53, -5.05, 33.81], [1.66, -3.35, 33.52], [3.45, -2.14, 30.58], [-5.82, -5.03, 30.52], [3.42, -2.87, 27.9], [1.36, -4.42, 27.79], [-0.22, -2.21, 52.64], [5.39, -5.2, 52.4], [-0.22, -2.83, 50.18], [-2.09, -4.55, 49.94], [-0.21, -1.0, 47.16], [-2.08, -2.7, 46.87], [-0.21, -5.05, 44.67], [-2.08, -3.35, 44.38], [-0.21, -2.18, 41.73], [5.4, -5.18, 41.44], [-0.21, -2.83, 39.25], [-2.08, -4.53, 38.95], [-0.21, -1.0, 36.3], [-2.08, -2.7, 36.01], [-0.21, -5.05, 33.81], [-2.08, -3.35, 33.52], [-0.28, -1.95, 30.92], [5.41, -4.93, 30.66], [-0.28, -2.59, 28.46], [-2.06, -4.3, 28.19], [-0.22, -6.91, 52.64], [-2.09, -5.2, 52.4], [-0.22, -7.53, 50.18], [5.38, -4.55, 49.94], [-0.21, -5.69, 47.16], [-2.08, -7.4, 46.87], [-0.21, -0.35, 44.67], [5.4, -3.35, 44.38], [-0.21, -6.88, 41.73], [-2.08, -5.18, 41.44], [-0.21, -7.53, 39.25], [5.39, -4.53, 38.95], [-0.21, -5.69, 36.3], [-2.08, -7.4, 36.01], [-0.21, -0.35, 33.81], [5.4, -3.35, 33.52], [-0.08, -6.56, 31.42], [-2.1, -5.18, 30.58], [-0.05, -7.48, 27.89], [5.53, -4.44, 27.5], [3.52, -6.91, 52.64], [1.65, -5.2, 52.4], [-3.96, -2.83, 50.18], [-5.83, -4.55, 49.94], [3.53, -5.69, 47.16], [1.66, -7.4, 46.87], [-3.95, -5.05, 44.67], [1.66, -8.05, 44.38], [3.53, -6.88, 41.73], [1.66, -5.18, 41.44], [-3.95, -2.83, 39.25], [-5.82, -4.53, 38.95], [3.53, -5.69, 36.3], [1.66, -7.4, 36.01], [-3.95, -5.05, 33.81], [1.66, -8.05, 33.52], [3.61, -6.65, 31.06], [1.68, -5.06, 30.69], [-3.89, -2.63, 28.58], [-5.55, -4.42, 28.03]], "largest_force_eV_per_A": 0.078}, "notes_on_the_results": {"warnings": ["The calculated cell of GeSe differs in shape from its measured one by over 5%, so the fit and the strains may not be the real crystal's."]}, "run_times": ["structure search with the learned potential PET-MAD and D3 (215 atoms): 642 s on 16 vCPUs (AMD EPYC).", "r²SCAN+rVV10 potentials and edges of a bulk crystal in our DFT code, 2 runs (8 to 10 atoms): 5 to 7 s each on 16 vCPUs (AMD EPYC).", "HSE06 band edges of a bulk crystal in our DFT code, 2 runs (8 to 10 atoms): 7 to 10 s each on 16 vCPUs (AMD EPYC).", "r²SCAN+rVV10 relaxation of a slab in our DFT code, 3 runs (80 to 215 atoms): 65 to 1,066 s each on 16 vCPUs (AMD EPYC).", "r²SCAN+rVV10 single point of a slab in our DFT code (215 atoms): 452 s on 60 vCPUs (AMD EPYC).", "r²SCAN+rVV10 single point of a slab in our DFT code, 2 runs (80 to 135 atoms): 117 to 125 s each on 16 vCPUs (AMD EPYC)."]}